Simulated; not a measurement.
{"formula": "La8IrPt2C", "space_group": "P2/m", "property": "relaxed structure and formation energy", "method": {"name": "r²SCAN", "program": "our DFT code", "known_error": "On alloys and other crystals with few anions or none in our tests, it missed measured formation enthalpies by 0.05 eV per atom and volumes by 1.5% on average. Its competing phases and elements may have used any of our builds. Put on one zero, their energies agreed within 0.13 meV per atom in nine of ten, but about one magnetic run in fifty ended in another state."}, "notes": ["A learned potential took the relaxation's first steps, and DFT finished it. No distortion of lower symmetry was looked for, except any that an order of spins or orbitals brings, so the crystal may be unstable against one.", "The values with spin–orbit coupling rest on a further run, with no atom moved. All the others leave it out. In our tests on six compounds, our DFT code and VASP differed by 0.01 eV per atom on average in the coupling's effect on the formation energy.", "The hull is built from a list of measured and predicted phases of these elements, in the same method. Most of those were relaxed by a learned potential and then loosely by DFT, which in a few left the potential's cell as it was.", "In our tests the cohesive energies of 22 transition metals missed by 0.4 eV per atom on average, and a compound carries its elements' errors in proportion.", "The states at the Fermi level are averaged over about 0.1 eV.", "A label such as La1 counts that element's sites, in the structure's order.", "Our list of phases has no other structure of this formula, so none was compared."], "structure": {"cell": {"a": 6.764, "b": 8.347, "c": 6.907, "beta": 91.3}, "sites": [["La", "2m", 0.2774, 0, 0.3242], ["La", "2n", 0.2648, 0.5, 0.2982], ["La", "4o", 0.2067, 0.2695, 0.8343], ["Ir", "1a", 0, 0, 0], ["Pt", "2l", 0.5, 0.2574, 0.5], ["C", "1b", 0, 0.5, 0]], "relaxed_in": "r²SCAN", "before_relaxation": {"source": "a calculated one from the Alexandria database", "space_group": "P2/m", "cell": {"a": 6.727, "b": 8.338, "c": 6.904, "beta": 90.53}, "sites": [["La", "2m", 0.2644, 0, 0.3328], ["La", "2n", 0.2478, 0.5, 0.3072], ["La", "4o", 0.2186, 0.2709, 0.8438], ["Ir", "1a", 0, 0, 0], ["Pt", "2l", 0.5, 0.2584, 0.5], ["C", "1b", 0, 0.5, 0]]}}, "values": {"formation_energy_eV_per_atom": -0.609, "energy_above_hull_meV_per_atom": 84, "cohesive_energy_eV_per_atom": 5.4, "band_gap_eV": 0.0, "states_at_fermi_level_per_eV_per_atom": 0.96, "unenhanced_sommerfeld_coefficient_mJ_per_K2_per_mol_of_atoms": 2.26, "density_g_per_cm3": 7.27, "volume_Å3_per_atom": 32.49, "magnetic_order": "none", "formation_energy_with_spin_orbit_eV_per_atom": -0.593, "band_gap_with_spin_orbit_eV": 0.0, "states_at_fermi_level_with_spin_orbit_per_eV_per_atom": 0.96, "dimensions_of_bonding": 3, "is_polar": false, "nearest_neighbours_Å": {"La–C": 2.65, "La–Pt": 2.88, "La–Ir": 2.89}, "neighbours": {"La1": "2 Pt at 2.88 Å, 1 Ir at 2.89 Å and 1 La at 3.83 Å", "La2": "1 C at 2.70 Å, 2 Pt at 2.91 Å and 4 La (2 at 3.75 and 2 at 3.82 Å)", "La3": "1 C at 2.65 Å, 1 Ir at 2.90 Å, 1 Pt at 3.08 Å and 4 La at 3.65 to 3.85 Å", "Ir": "6 La (2 at 2.89 and 4 at 2.90 Å) [octahedron, angles 78 to 102°]", "Pt": "6 La (2 at 2.88, 2 at 2.91 and 2 at 3.08 Å) [octahedron, angles 83 to 93°]", "C": "6 La (4 at 2.65 and 2 at 2.70 Å) [CLa₆ octahedron]"}, "lowest_mixture_of_other_formulas": [{"formula": "La7Pt3", "space_group": "P6_3mc", "share_of_atoms": 0.556, "formation_energy_eV_per_atom": -0.844, "structure_is_from": "the Materials Project"}, {"formula": "La7Ir3", "space_group": "P6_3mc", "share_of_atoms": 0.278, "formation_energy_eV_per_atom": -0.635, "structure_is_from": "the Materials Project"}, {"formula": "LaC", "space_group": "P-1", "share_of_atoms": 0.167, "formation_energy_eV_per_atom": -0.287, "structure_is_from": "Alexandria"}], "energy_above_that_mixture_meV_per_atom": 84}, "notes_on_the_results": {"notes": ["The formation energy is relative to double hcp La, fcc Ir, fcc Pt and graphite.", "No lower state came from starting with parallel or opposed spins. The first, coarse run had moments, which died in the relaxation."]}, "run_times": {"relaxation_and_ground_state": ["The learned potential PET-MAD, first guess at the structure, which DFT may not use (12 atoms): 17 s on 4 vCPUs (AMD EPYC).", "Our DFT code, r²SCAN single point, 2 runs (12 atoms): 32 s (90 k-points, light settings) and 1.7 min (36 k-points, spin-polarised) on 4 vCPUs (Intel Xeon).", "Our DFT code, r²SCAN single point, 19 runs (12 atoms): from 15 s to 76 s (both of those: 90 k-points, spin-polarised, light settings) on 16 vCPUs, summing to 11 min.", "Our DFT code, r²SCAN relaxation (12 atoms, 96 k-points, spin-polarised, 7 steps): 3.0 min on 16 vCPUs (Intel Xeon).", "Our DFT code, r²SCAN single point with band energies (12 atoms, 108 k-points, bands at 200 k-points): 36 s on 16 vCPUs (Intel Xeon).", "Our DFT code, r²SCAN single point with density of states (12 atoms, 54 k-points, 432-point k-mesh for the density of states): 21 s on 16 vCPUs (Intel Xeon).", "Our DFT code, r²SCAN+SOC single point with density of states (12 atoms, 54 k-points, 432-point k-mesh for the density of states): 1.8 min on 16 vCPUs (Intel Xeon).", "Together these used 4.6 vCPU-hours."]}}